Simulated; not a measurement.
{"formula": "SrMg3TiN4", "space_group": "I4_1/a", "property": "self-trapping of a carrier as a small polaron", "of": {"carrier": "electron"}, "method": {"name": "r²SCAN supercell at one k-point, searched from several distortions in PBEsol, with the carrier's self-interaction avoided by taking its energy from an orbital of the distorted, neutral cell and its forces from a run with a twentieth of it, and corrected for the cell's size", "program": "VASP 6.6.1, with our DFT code for the permittivities, and pydefect 0.10.1 for the correction", "known_error": "In 34 cases in oxides and halides, of which only three were free holes, it agreed with measurement on whether a carrier traps itself."}, "notes": ["A starting distortion around a single atom was calculated for Ti and Sr, and for no other element.", "The remaining notes are on the crystal's structure and ground state.", "The gap in r²SCAN is typically 20 to 30% too narrow, by our tests."], "values": {"trapping_energy_eV": 0.0}, "structure": {"origin_choice": 2, "cell": {"a": 11.845, "c": 13.731}, "sites": [["Sr", "16f", 0.2446, 0.0042, 0.3155], ["Mg", "16f", 0.0158, 0.4021, 0.8177], ["Mg", "16f", 0.023, 0.4083, 0.5596], ["Mg", "16f", 0.0237, 0.4078, 0.0626], ["Ti", "16f", 0.0273, 0.4205, 0.31], ["N", "16f", 0.0631, 0.0862, 0.4276], ["N", "16f", 0.0657, 0.0787, 0.1943], ["N", "16f", 0.0758, 0.0759, 0.6864], ["N", "16f", 0.0848, 0.0837, 0.9422]], "relaxed_in": "r²SCAN", "starting_structure": "a guess, made by putting other elements into another crystal's structure, and relaxing or resizing it with learned potentials"}, "ground_state": {"method": "r²SCAN", "program": "our DFT code", "energy_above_hull_meV_per_atom": 0, "magnetic_order": "none"}, "notes_on_the_results": {"notes": ["The supercell has 72 atoms, and its images lie 10.8 Å apart. In that cell, at one mean-value k-point, away from Γ, VASP relaxed three starting distortions with PBEsol, and then with r²SCAN the lowest that stayed localised and the likeliest that didn't. In r²SCAN, at that k-point, the undistorted cell's lowest empty orbital is 59% on Ti, 17% on N, 16% on Sr and 8% on Mg, counting only what lies within spheres about the atoms, which would miss much of it if it is s-like. The electron's level is the energy of the lowest empty orbital of the distorted, neutral cell.", "A localised electron is only metastable, and costs 0.01 eV more than a free one at the conduction-band bottom. So the trapping energy is given as 0, though that cost is within this method's error. Its level lies 0.70 eV below that edge, and the distortion costs 0.71 eV.", "77% of its orbital is on one Ti. The Ti's 4 bonds to N, of 1.94 Å, lengthen by between 0.02 and 0.12 Å.", "These energies already include pydefect's correction for the cell's small size, mostly for the ions' polarisation beyond it. It lowers the electron's energy by 0.25 eV and deepens its level by 0.51 eV, but those parts depend on the supercell, and only the totals belong to the crystal. The correction uses a high-frequency permittivity of 5.1 to 5.4 by axis, and a static permittivity of 15 to 22 by axis."]}, "run_times": {"this_property": ["Our DFT code, r²SCAN single point (72 atoms, 16 k-points): 14 s on 16 vCPUs (Intel Xeon).", "Our DFT code, r²SCAN DFPT Γ-point phonons, permittivity and Born charges with their ground state (72 atoms, 16 k-points, further k-points of its own for the field's response): 10 min on 16 vCPUs (Intel Xeon).", "pydefect, finite-size charge corrections, 4 runs: 2 to 3 s each on 4 vCPUs (Intel Xeon), summing to 10 s."]}}